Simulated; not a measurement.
{"fragment": "Ni(CO)4", "formula": "NiC4O4", "covered_by": "H*, 6 in the cell, or 5.2 a nm²", "face": "NiSi₂(111)", "about": "Part of a network of reactions for the thermal atomic layer deposition of NiSi2 on itself. The slab was cut from the crystal at rev-vdW-DF2's lattice (a = 5.437 Å), and is 10.9 Å thick, with its lowest 50% of atoms held and Si outermost. In rev-vdW-DF2 it had the lowest surface energy of 18 endings of 9 low-index faces that aren't polar, each in its smallest cell, at chemical potentials midway between those of the film's equilibria with its two neighbouring solids. In rev-vdW-DF2's tests of this slab with Cl, CO and an adatom, a finer k-mesh than the energies' moved an energy of adsorption by up to 0.02 eV (2.5%), a wider cell (where the site was the same) by 0.009 eV (1.1%), and more held layers by 0.01 eV (1.2%), where the percentages are of those energies' mean size.", "method": "Plane-wave PAW DFT in our DFT code. rev-vdW-DF2 made the structures and vibrations, from starts that learned potentials proposed, and r²SCAN+rVV10, optB88-vdW and RPBE are single points on those structures. optB88-vdW is close kin to rev-vdW-DF2, so their agreement shows little. RPBE has no dispersion, so it binds large fragments too weakly, to the slab and to each other. A star marks what is adsorbed. Energies are electronic, with no zero-point energy unless they say so. PET-MAD ran with D3 dispersion. The slab is Ni36Si72, with its lowest 54 atoms held, in a cell of 1.15 nm² by 30 Å, with a dipole correction. Its k-mesh is 2×2 shifted for structures and 3×3 shifted for energies, which are extrapolated from a Gaussian smearing of 0.2 eV. Each energy had a search for lower electronic states. rev-vdW-DF2's also tested for a magnet, and the other methods have spin only where it found one. In a bond or a structure the slab's atoms are marked (s) and the layer's (l), and z is from the slab's highest atom under the layer alone. Atoms count as bonded within 1.22 times the sum of their covalent radii plus 0.1 Å, and hollows of different stacking aren't told apart. Wavenumbers are with the slab held still, so by the reduced mass the stretch of a bond to one of its atoms is too low, by up to about half where that atom is much the lighter. The layer is held still too, so the stretch of a heavy atom's bond to one of its light atoms can be several times too low. The layer's copies are spectators, and whatever the equation names is added to them. Every structure has that same count, which stay whole on the slab but are arranged anew, and its energy is taken against the layer alone, as its own search arranged it, which needn't be the lowest way. What is added can squeeze the spectators into the rest of a small cell, which can cost more than on a wide face at this coverage. Only a metal atom that is added, bare or in a complex, may bond to spectators, and not if one of its ligands is their like. Any other bond to one counts as another species, and so as another step. Whether such a layer would form, or last at a process's temperature, isn't tested here.", "the_layer_alone_in_rev-vdW-DF2": {"copies_by_their_bonds": {"H to 1 Si": 6}}, "known_errors": ["Against 9 binding energies of H, O and small molecules on Ru, Rh and Ir, derived from measurements, the mean absolute error was 0.33 eV (29% of the mean size) in rev-vdW-DF2, 0.49 (43%) in r²SCAN+rVV10, 0.33 (29%) in optB88-vdW and 0.29 (25%) in RPBE. In rev-vdW-DF2, all of them were too strong. RPBE's error is mostly that of NH₃ and two alkanes, which it binds too weakly or not at all. In rev-vdW-DF2, 7 differences between them of over 0.2 eV (0.61 on average) were 25% off, and 100% had the right sign. So rev-vdW-DF2 missed our pass mark (0.2 eV and 25%, with differences under 50% off and 85% right in sign). Trends between faces are barely tested. No measured case had a halogen, a precursor or a large ligand, or was on Mo or a compound.", "In all 26 whole reactions that were checked against tabulated enthalpies (of metal halides, carbonyls and RuO₄), all four methods put the way from the gaseous precursor to the film too far uphill, by a mean 1.6 to 1.9 eV a molecule (47% to 57% of the mean size). Their spread doesn't show this error, and how it's shared among the steps is unknown.", "That check is of clean faces. Among spectators only two values were checked, water's binding among O on Ru and CO's barrier to burning among O on Rh (with 0.44 of a layer, against the measured 0.5), and the mean absolute error was 0.18 eV (20% of the mean size) in rev-vdW-DF2, 0.33 (37%) in r²SCAN+rVV10, 0.18 (21%) in optB88-vdW and 0.27 (30%) in RPBE. These are too few for a pass.", "A lower arrangement may exist. A fragment that is no step's reactant has seldom had such a start.", "Of 161 random states and tops on covered faces, a search twice as long from another seed found one lower by over 0.1 eV for 29 (18%), by 1.12 eV at most, and only a higher one for 25. It found one for 1 of the 2 that had none.", "In 14 random cases with no spin in the narrower cells, VASP's r²SCAN+rVV10 gave the saddles' heights over their two ends within 0.008 eV of this program's on average (1.0% of their mean size), and 0.04 eV at worst."], "search": "The learned potential PET-MAD relaxed 56 starts, and then 32 changes to the lowest. The starts brought the free molecule down onto the layer or into a hole in it, or took its poses from the clean face, so a lower form may lie behind a barrier. Another learned potential relaxed the lowest again. DFT relaxed 4 of the proposed structures.", "reaction": "Ni(CO)4(g) → Ni(CO)4*", "its_energy_eV": {"covered": {"rev-vdW-DF2": -0.37, "r²SCAN+rVV10": -0.41, "optB88-vdW": -0.5, "RPBE": 0.19, "range": "0.69 eV, 188% of their mean size (0.13 eV without RPBE)", "signs": "differ, but only by RPBE's"}, "clean": {"rev-vdW-DF2": -0.37, "r²SCAN+rVV10": -0.43, "optB88-vdW": -0.5, "RPBE": 0.2}}, "rise_from_the_clean_face_eV": {"rev-vdW-DF2": 0.0, "r²SCAN+rVV10": 0.02, "optB88-vdW": 0.0, "RPBE": -0.01, "range": "0.03 eV, of values near zero (0.02 eV without RPBE)", "signs": "too near zero to tell"}, "in_rev-vdW-DF2": {"bonded": "it lies clear of the slab", "bonded_on_the_clean_face": "no bond to the slab", "bonds_to_the_slab_Å": "none, and the nearest contact is 3.53 Å", "own_bonds_Å": {"Ni1–C2": 1.81, "C2–O3": 1.15, "Ni1–C4": 1.81, "C4–O5": 1.15, "Ni1–C6": 1.81, "C6–O7": 1.15, "Ni1–C8": 1.81, "C8–O9": 1.15}, "bader_charge_e": -0.04, "bader_charges_e": {"Ni1": 0.58, "C2": 0.96, "O3": -1.12, "C4": 0.96, "O5": -1.12, "C6": 0.97, "O7": -1.11, "C8": 0.96, "O9": -1.12}, "work_function_eV": {"the_layer_alone": 4.86, "with_it": 4.78}, "wavenumbers_cm-1": "19 20 30 33 34 41 70 73 80 82 85 281 282 283 399 453 453 454 466 469 470 479 482 2021 2023 2040 2097", "to_the_nearest_spectators_Å": ["O3–H(l) 2.74", "O3–H(l) 2.81", "O9–H(l) 2.86"], "structure_Å": "Ni1 0.00 0.00 4.04; C2 0.02 1.74 3.53; O3 0.05 2.86 3.27; C4 1.48 -0.85 3.44; O5 2.43 -1.40 3.10; C6 -0.02 -0.05 5.85; O7 -0.03 -0.08 7.00; C8 -1.48 -0.85 3.44; O9 -2.43 -1.41 3.11; H(l) -1.88 3.66 1.50; H(l) 2.09 3.64 1.50; H(l) -3.90 0.41 1.47"}, "doubts": ["Some of these results are doubtful; see the notes after them."], "notes_on_the_results": {"doubts": ["In rev-vdW-DF2 1 of 4 starts of Ni(CO)4* didn't stay as they were. The lowest of those became Ni(CO)3* + CO*, 0.38 eV below the given state, which may be short-lived."]}, "run_times": ["a search for a fragment's layers with the learned potential PET-MAD (135 atoms): 2,853 s on 16 vCPUs (AMD EPYC).", "anneals by molecular dynamics, and relaxations with a learned potential, and not DFT (114 atoms): 107 s on one shared H100.", "relaxations with a learned potential, and not DFT, 2 runs (114 to 123 atoms): 1 to 3 s each on one shared H100.", "rev-vdW-DF2 relaxation of a slab in our DFT code, 8 runs (114 to 123 atoms): 42 to 362 s each on 16 vCPUs (AMD EPYC).", "rev-vdW-DF2 single point on a slab in our DFT code, with a search for lower electronic states, 4 runs (114 to 123 atoms): 54 to 785 s each on 16 vCPUs (AMD EPYC, Intel Xeon).", "a search for a fragment's poses with the learned potential PET-MAD (117 atoms): 2,075 s on 16 vCPUs (Intel Xeon).", "a search for a fragment's poses among spectators with the learned potential PET-MAD (123 atoms): 652 s on 16 vCPUs (Intel Xeon).", "r²SCAN+rVV10 single point on a slab in our DFT code, with a search for lower electronic states, 2 runs (114 to 123 atoms): 271 to 431 s each on 16 vCPUs (AMD EPYC, Intel Xeon).", "optB88-vdW single point on a slab in our DFT code, with a search for lower electronic states, 2 runs (114 to 123 atoms): 68 to 88 s each on 16 vCPUs (Intel Xeon).", "RPBE single point on a slab in our DFT code, with a search for lower electronic states, 2 runs (114 to 123 atoms): 90 to 103 s each on 16 vCPUs (Intel Xeon).", "rev-vdW-DF2 force constants of an adsorbate by finite differences in our DFT code, 2 runs (123 atoms): 665 to 925 s each on 16 vCPUs (Intel Xeon)."]}